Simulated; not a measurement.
{"formula": "Mg4Ta2O9", "space_group": "P-3c1", "property": "spin–orbit splittings at the band edges", "method": {"name": "r²SCAN with spin–orbit coupling", "program": "dft", "known_error": "In our tests on 11 semiconductors with no atom heavier than tellurium, r²SCAN's split-off energies were typically 5% under the measured ones (in Carrier and Wei, arXiv:cond-mat/0403409), while its gaps are usually too narrow, and its spin splittings have had only one test against measurement (Sakano et al., arXiv:1205.3005)."}, "notes": ["The bands, and so the gap, were made self-consistent with spin–orbit coupling, with no atom moved.", "The crystal has an inversion, which with time reversal keeps every level twofold, so no band's spins are split.", "The remaining notes are on the crystal's structure and ground state.", "In a wide-gap oxide of Ti, V, Nb, Ta, Mo or W, the gap in r²SCAN is typically 0 to 15% below the measured edge of absorption, by our tests."], "values": {"r²SCAN_gap_without_the_coupling_eV": 4.85, "r²SCAN_gap_with_the_coupling_eV": 4.79, "valence_top_at": "Γ", "conduction_bottom_at": "Γ", "valence_spin_splitting_meV": 0, "valence_spin_splitting_coefficient_α_eV_Å": 0, "conduction_spin_splitting_meV": 0, "conduction_spin_splitting_coefficient_α_eV_Å": 0}, "structure": {"cell": {"a": 5.155, "c": 14.029}, "sites": [["Mg", "4d", "1/3", "2/3", 0.0162], ["Mg", "4d", "1/3", "2/3", 0.3094], ["Ta", "4c", 0, 0, 0.1427], ["O", "6f", 0.2885, 0, 0.25], ["O", "12g", 0.0287, 0.3467, 0.9153]], "relaxed_in": "r²SCAN", "starting_structure": "a measured one from the Crystallography Open Database"}, "ground_state": {"method": "r²SCAN", "program": "dft", "energy_above_hull_meV_per_atom": 0, "magnetic_order": "none"}, "notes_on_the_results": {"notes": ["Without the coupling, neither edge is a threefold level that lies clear of the other bands, so no split-off energy is given."]}, "run_times": {"this_property": ["r²SCAN+SOC single point with band energies (30 atoms, 36 k-points, with a search for the band edges): 5.5 min on 16 vCPUs (Intel Xeon)."]}}